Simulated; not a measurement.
{"formula": "C6H10O6", "space_group": "C2", "property": "band gap under pressure", "method": {"name": "r²SCAN+rVV10, from cells of slightly less and more volume with the shape and atoms relaxed, at 0 K", "program": "dft", "known_error": "In our tests of r²SCAN on nine mostly stiff crystals without moments, the gap's dE/d ln V was on average 1.0 eV from the measured one and its dE/dP 7 meV per GPa, though a soft crystal's error per GPa can be many times that."}, "notes": ["Its molecules, chains or layers are only weakly bound to one another, so the modulus, and any slope per GPa, is rough.", "The remaining notes are on the crystal's structure and ground state.", "In a crystal of molecules, the gap in r²SCAN+rVV10 was typically 35 to 45% narrower than by G₀W₀ in our tests."], "values": {"gap_slope_with_pressure_meV_per_GPa": -101, "gap_slope_with_log_volume_eV": 1.6, "least_direct_gap_slope_with_log_volume_eV": 1.53, "hydrostatic_bulk_modulus_GPa": 15.8}, "structure": {"cell": {"a": 14.777, "b": 4.208, "c": 6.864, "beta": 117.64}, "sites": [["C", "4c", 0.0498, 0, 0.1073], ["C", "4c", 0.1122, 0.8133, 0.4695], ["C", "4c", 0.14, 0.9867, 0.0582], ["H", "4c", 0.0546, 0.2314, 0.186], ["H", "4c", 0.0871, 1.033, 0.5152], ["H", "4c", 0.1023, 0.6161, 0.5607], ["H", "4c", 0.1976, 0.2252, 0.8989], ["H", "4c", 0.1929, 0.8342, 0.5101], ["O", "4c", 0.0501, 0.7488, 0.242], ["O", "4c", 0.1328, 0.1988, 0.9125], ["O", "4c", 0.2115, 0.8026, 0.1529]], "relaxed_in": "r²SCAN+rVV10", "starting_structure": "a measured one from the Crystallography Open Database"}, "ground_state": {"method": "r²SCAN+rVV10", "program": "dft", "energy_above_hull_meV_per_atom": 216, "band_gap_eV": 4.73, "magnetic_order": "none"}, "notes_on_the_results": {"notes": ["With 2% less and more volume (steps of 0.02 in ln V), and the shape and atoms relaxed, the pressure changes by +0.35 and −0.29 GPa, which is a bulk modulus of 15.8 GPa. Each 1% of volume changes a by 0.12%, b by 0.45% and c by 0.44%, and the angles too.", "The r²SCAN+rVV10 gap changes by −33 meV when squeezed and by +31 meV when stretched, so dE/d ln V is 1.60 eV and dE/dP is −101.0 meV per GPa.", "The least direct gap changes by −32 meV when squeezed and by +29 meV when stretched, so its dE/d ln V is 1.53 eV and its dE/dP is −96.7 meV per GPa.", "The remaining notes are on the crystal's structure and ground state.", "Its volume ends 7% smaller than in the measured structure from which it began. The calculation leaves out thermal and zero-point expansion."]}, "run_times": {"this_property": ["r²SCAN+rVV10 relaxation in a fixed cell, 9 runs (22 atoms, 192 k-points): from 10 s (1 step) to 51 s (10 steps) on 16 vCPUs, summing to 3.0 min.", "r²SCAN+rVV10 single point with band energies, 3 runs (22 atoms, 48 k-points, bands at 64 k-points): 6 to 9 s each on 16 vCPUs (AMD EPYC), summing to 22 s.", "Together these used 54 vCPU-minutes."]}}